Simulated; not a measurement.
{"formula": "BaMgO2", "space_group": "Cmcm", "property": "point defect", "of": {"defect": "O vacancy", "site": ["O", "4a", 0, 0, 0]}, "method": {"name": "HSE06 supercell at one k-point, with the atoms held where r²SCAN left them after a search in PBEsol, and corrected for its size", "program": "VASP 6.6.1, with our DFT code for the band gap and the permittivities, and pydefect 0.10.1 for the correction", "known_error": "Seven anion vacancies' levels were 0.5 eV from measured ones on average."}, "notes": ["The remaining notes are on the crystal's structure and ground state.", "The gap in r²SCAN is typically 20 to 30% too narrow, by our tests."], "caution": "Some of these results are doubtful; see the notes after them.", "values": {"host_band_gap_eV": 4.68, "stable_charges": [2, 1, 0], "further_charges_may_be_stable": true, "transition_levels": [{"charges": "+2/+1", "above_valence_band_eV": 2.38, "below_conduction_band_eV": 2.3}, {"charges": "+1/0", "above_valence_band_eV": 3.38, "below_conduction_band_eV": 1.3}]}, "structure": {"cell": {"a": 3.484, "b": 12.075, "c": 5.985}, "sites": [["Ba", "4c", 0, 0.3717, 0.25], ["Mg", "4c", 0, 0.1039, 0.25], ["O", "4a", 0, 0, 0], ["O", "4c", 0, 0.6887, 0.25]], "relaxed_in": "r²SCAN", "starting_structure": "a calculated one from the Open Quantum Materials Database"}, "ground_state": {"method": "r²SCAN", "program": "our DFT code", "energy_above_hull_meV_per_atom": 72, "magnetic_order": "none"}, "notes_on_the_results": {"notes": ["Charges from +2 to 0 were calculated, in a supercell of 48 atoms whose images lie 10.0 Å apart. There, at one mean-value k-point, away from Γ, VASP relaxed eight defect structures with PBEsol, and then, with r²SCAN, the best at each charge that the defect held. A relaxation stops, often at its first step in the second functional, once it is predicted to gain under 4 meV more in the first or 8 meV in the second, and that gain is counted. One that runs out of steps may have up to 50 meV left. The size correction (after Kumagai and Oba) uses a static permittivity of 13 to 21 by axis. Of two sites it is on the one that is lowest at a charge of +2, by 0.03 eV in PBEsol. Its other charges were started only there, and on another site its levels may differ.", "VASP then ran HSE06 on three of the defect's structures and on the perfect cell, with the atoms held. Those are the states that were stable in r²SCAN or might become so, and the hybrid hasn't tested any other charge. The valence-band top is the perfect cell's highest level, moved by r²SCAN's step from its k-point to the true top, and the gap of 4.7 eV is HSE06's by our DFT code.", "As the Fermi level rises through the gap, the defect's charge goes from +2 to +1, then 0. (+2/+1) lies 2.38 eV above the valence-band top and 2.30 eV below the conduction-band bottom. (+1/0) lies 3.38 eV above the valence-band top and 1.30 eV below the conduction-band bottom. No negative state was found to be stable in the gap.", "Counting from the valence-band top, the study from r²SCAN's energies, in the same gap, has (+2/+1) at 2.38 eV; (+1/0) at 3.48 eV.", "At a charge of +2, its 2 nearest Mg (at first 1.95 Å away) move about 0.35 Å outwards. At a charge of +1, with one unpaired electron, its 2 nearest Mg (at first 1.95 Å away) move about 0.1 Å outwards. At a charge of 0, its 2 nearest Mg (at first 1.95 Å away) move about 0.1 Å inwards.", "No run was made at a negative charge, since the search stops where PBEsol shows no level of the defect's own for more electrons, so such a state isn't ruled out.", "HSE06 often makes so wide a gap too narrow, by a few tenths of an eV or, in the widest, by over 2 eV, so levels may lie further from one edge or both than is given, and one just inside the true gap may be missed.", "The remaining notes are on the crystal's structure and ground state.", "The crystal's relaxation began in space group Pnma with 16 atoms in the primitive cell, and ended within 0.03 Å of the higher symmetry of space group Cmcm.", "Another structure of this formula, one from the Materials Project in space group P3_121, lies 17 meV per atom below the crystal."]}, "run_times": {"this_property": ["Our DFT code, r²SCAN single point (8 atoms, 80 k-points): 7 s on 4 vCPUs (Intel Xeon).", "Our DFT code, HSE06 single point with band energies (8 atoms, 48 k-points, bands at 1 k-point): 15 s on 16 vCPUs (Intel Xeon).", "Our DFT code, r²SCAN single point with band energies (8 atoms, 162 k-points, bands at 4 k-points): 9 s on 4 vCPUs (Intel Xeon).", "Our DFT code, r²SCAN DFPT Γ-point phonons, permittivity and Born charges with their ground state (8 atoms, 80 k-points, further k-points of its own for the field's response): 12 s on 16 vCPUs (AMD EPYC).", "pydefect, finite-size charge corrections, 9 runs: 1 to 3 s each on 4 vCPUs, summing to 18 s.", "Its runs, timed or not, include those on the perfect crystal, and the semilocal search for the defect's structures."]}}